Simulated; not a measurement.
{"formula": "Co2SiO4", "space_group": "Pnma", "property": "relaxed structure and ground state", "method": {"name": "vdW-DF3-opt2", "program": "VASP 6.6.1", "in_general": "The crystal is relaxed with density functional theory in VASP, a plane-wave PAW code, using vdW-DF3-opt2, a nonlocal van der Waals functional, with spin. DFT starts from a learned potential's guess (PET-MAD or PET-OMat) where that lies near the starting structure, and from the starting structure too where the guess goes far. A few collinear magnetic orders are tried wherever a moment survives, and the relaxation keeps the starting symmetry unless such an order lowers it. All this is at 0 K, for perfectly ordered crystals, without zero-point energy, spin–orbit coupling or a Hubbard U. VASP gives the energies, forces and stresses, and our own optimiser moves the atoms and the cell, with the stress corrected for the finite cutoff.", "caveats": ["This functional's exchange is a GGA's, which makes a magnetic insulator's gap far too narrow, or closes it. In our test rev-vdW-DF2 gave NiCl₂ 1.0 eV, where HSE06 gave 4.2.", "The ground state's runs didn't search the filling of the open d or f shell, so a state of lower energy, perhaps with a gap, may have been missed."]}, "notes": ["This functional's exchange is a GGA's, which makes a magnetic insulator's gap far too narrow, or closes it. In our test rev-vdW-DF2 gave NiCl₂ 1.0 eV, where HSE06 gave 4.2."], "values": {"volume_Å3_per_atom": 10.22, "density_g_per_cm3": 4.88, "formation_energy_eV_per_atom": -1.644, "band_gap_eV": 0.0, "magnetic_order": "antiferromagnetic", "net_spin_moment_μB_per_formula_unit": 0.0, "largest_atomic_spin_moment_μB": 2.42}, "structure": {"cell": {"a": 10.018, "b": 5.894, "c": 4.844}, "sites": [["Co", "4a", 0, 0, 0], ["Co", "4c", 0.2306, 0.25, 0.4928], ["Si", "4c", 0.4067, 0.25, 0.9275], ["O", "4c", 0.0594, 0.25, 0.7122], ["O", "4c", 0.4078, 0.25, 0.2652], ["O", "8d", 0.1636, 0.5274, 0.2783]], "relaxed_in": "vdW-DF3-opt2", "starting_structure": "a measured one from the Crystallography Open Database", "before_relaxation": {"space_group": "Pnma", "cell": {"a": 10.3, "b": 6.003, "c": 4.782}, "sites": [["Co", "4a", 0, 0, 0], ["Co", "4c", 0.2235, 0.25, 0.4914], ["Si", "4c", 0.4051, 0.25, 0.9282], ["O", "4c", 0.0513, 0.25, 0.7156], ["O", "4c", 0.408, 0.25, 0.2671], ["O", "8d", 0.1642, 0.5336, 0.2817]]}}, "measured": ["Measured at 300 K: a = 10.300 Å, b = 6.003 Å and c = 4.782 Å (Sazonov et al., Acta Crystallographica B, 2008; COD 2104226). The relaxed volume is 3.3% smaller. In the measured cell, the relaxed fractional coordinates put every atom within 0.09 Å of its measured place."], "notes_on_the_results": {"notes": ["Relaxed Co₂SiO₄: space group Pnma, 28 atoms in the primitive cell, 10.22 Å³ per atom, 4.88 g/cm³", "Neighbours: Co1 has 6 O (2 at 2.08, 2 at 2.11 and 2 at 2.13 Å) [CoO₆ octahedron, angles 75 to 105°]. Co2 has 6 O at 2.02 to 2.18 Å [CoO₆ octahedron, angles 74 to 106°]. Si has 4 O (1 at 1.64, 2 at 1.66 and 1 at 1.67 Å) [SiO₄ tetrahedron, angles 102 to 116°]. O1 has 1 Si at 1.67 Å and 3 Co (1 at 2.02 and 2 at 2.11 Å). O2 has 1 Si at 1.64 Å and 3 Co (2 at 2.08 and 1 at 2.09 Å). O3 has 1 Si at 1.66 Å and 3 Co (1 at 2.05, 1 at 2.13 and 1 at 2.18 Å). The shortest Co–Si distance is 2.71 Å, Co–Co 2.95 Å and Si–Si 3.56 Å.", "Formation energy: −1.644 eV per atom, from ferromagnetic hcp Co (space group P6_3/mmc), Si (space group Fd-3m) and O₂ molecules.", "Magnetism: antiferromagnetic, with no net moment. Spins are parallel out to 3.08 Å, and opposed in all of the Co1–Co2 pairs at 3.63 Å and in all at 3.68 Å. The spins form alternating (001) layers, 2.4 Å apart. The moments within atomic spheres, whose radii are about 0.4 of each atom's shortest bond and so grow with it, are Co1 ±2.35, Co2 ±2.42, O1 ±0.03, O2 ±0.14, O3 ±0.04 μB.", "This is the lowest state found from 13 collinear starts. On the structure relaxed from parallel spins, rougher runs with fewer k-points give the states these energies in meV per Co, by the share of pairs that are opposed: this order (none of Co1–Co1 at 2.94 Å, none of Co1–Co2 at 3.05 Å, all at 3.67 Å and all of Co1–Co1 at 5.58 Å), −26; none of Co1–Co1 at 2.94 Å, none of Co1–Co2 at 3.05 Å, half at 3.67 Å and half of Co1–Co1 at 5.58 Å, −24; parallel, 0; all of Co1–Co1 at 2.94 Å, half of Co1–Co2 at 3.05 Å, half at 3.67 Å and none of Co1–Co1 at 5.58 Å, +27. With each relaxed and with the full k-points, this state lies 31 meV per Co below parallel spins. The list leaves out further states, from +20 up.", "Band gap (vdW-DF3-opt2): none, so it is a metal. The density of states at the Fermi level, averaged over about 0.1 eV, is 0.65 per eV per atom."]}, "run_times": {"this_calculation": ["The learned potential PET-OMat, first guess at the structure, which DFT may not use (28 atoms): 12 s on 4 vCPUs (Intel Xeon).", "VASP, vdW-DF3-opt2 single point, 16 runs: from 2.0 min (28 atoms, 48 k-points, light settings) to 21 min (56 atoms, 24 k-points, spin-polarised, light settings) on 32 vCPUs, summing to 2.2 h.", "The learned potential PET-OMat, finite-difference Hessian to precondition DFT's relaxation, 3 runs (28 atoms): 10 to 11 s each on 4 vCPUs (Intel Xeon), summing to 32 s.", "VASP, vdW-DF3-opt2 relaxation, 3 runs (28 atoms, spin-polarised): from 31 min (90 k-points, 5 steps) to 57 min (105 k-points, 6 steps) on 32 vCPUs (AMD EPYC), summing to 2.3 h.", "VASP, vdW-DF3-opt2 single point with band energies (28 atoms, 180 k-points, bands at 149 k-points, spin-polarised): 33 min on 32 vCPUs (AMD EPYC).", "Together these used 161 vCPU-hours."]}}